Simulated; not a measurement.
{"formula": "Sc4MgSb5", "space_group": "Immm", "property": "Bader charges", "method": {"name": "r²SCAN+rVV10, with Bader's analysis of the density", "program": "our DFT code", "known_error": "In our tests on over 100 crystals, our DFT code's and VASP's mean charges of an element differed by 0.01 e in the median, and by about 0.3 e at most, in perchlorates, where our DFT code's match a calculation with all the electrons."}, "notes": ["Sites are numbered by element in the order of the structure's list, and are given only where an element's atoms differ by 0.05 e or more.", "A Bader charge is not an oxidation state: in a salt it's usually smaller, and in an alloy it also counts how the atoms share the space.", "Our own script averages the atoms' charges, and gives any maximum of the density on a bond between two like atoms of a non-metal or metalloid to those atoms.", "Electrons between the atoms, as in an electride, count as an atom's unless the density has a maximum there.", "The values leave out spin–orbit coupling."], "structure": {"cell": {"a": 4.146, "b": 5.863, "c": 20.89}, "sites": [["Sc", "4i", 0, 0, 0.2004], ["Sc", "4i", 0, 0, 0.4011], ["Mg", "2a", 0, 0, 0], ["Sb", "2d", 0.5, 0, 0.5], ["Sb", "4j", 0.5, 0, 0.1028], ["Sb", "4j", 0.5, 0, 0.3004]], "relaxed_in": "r²SCAN+rVV10", "starting_structure": "a calculated one from the Alexandria database"}, "values": {"mean_charges_e": {"Sc": 1.58, "Mg": 1.61, "Sb": -1.59}, "charges_of_unlike_sites_e": {"Sb1": -1.65, "Sb2": -1.61, "Sb3": -1.53}, "mean_basin_volumes_Å3": {"Sc": 12.2, "Mg": 6.9, "Sb": 39.6}}, "ground_state": {"method": "r²SCAN+rVV10", "program": "our DFT code", "energy_above_hull_meV_per_atom": 59, "magnetic_order": "none"}, "run_times": {"this_property": ["Our DFT code, r²SCAN+rVV10 single point with Bader charges (10 atoms, 392 k-points): 23 s on 16 vCPUs (Intel Xeon)."]}}